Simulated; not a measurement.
{"formula": "CsH3P2O6", "space_group": "P-1", "property": "surface energy and band edges", "of": {"face": "(0 1 0)", "terminations": ["half a plane of H2O2, with Cs (out of CsH) at 0.63 Å and O at 1.33 Å beneath it as cut", "H (out of CsH), with half a plane of H2O2 at 0.52 Å and O at 0.81 Å beneath it as cut"]}, "method": {"name": "r²SCAN on a slab, with HSE06 for the band edges that are marked so", "program": "dft", "known_error": "In our tests on ten faces, ionisation energies were on average 0.4 eV off in HSE06 and 0.8 in r²SCAN, and up to 1.1 and 1.7 too low (MgO), and seven faces' affinities 0.3 and 0.4 eV off on average, and up to 0.9 and 1.2; the surface energy is untested."}, "notes": ["The band edges are the crystal's own, and leave out the face's states in the gap, which either side may hold.", "The cut isn't flat, but goes round some atoms.", "The slab's two sides differ, so its energy and stress are their means, and any pair of numbers is in the order of the terminations.", "The slab is bare and stoichiometric. A learned potential (PET-OMat) chose its cut and starting positions, from which r²SCAN relaxed it, with its middle held. A reconstruction may have been missed.", "The remaining notes are on the crystal's structure and ground state.", "The gap in r²SCAN is typically 20 to 30% too narrow, by our tests."], "caution": "Some of these results are doubtful; see the notes after them.", "values": {"mean_surface_energy_J_per_m2": 0.34, "ionisation_energy_eV": [5.7, 7.66], "electron_affinity_eV": [-0.66, 1.3], "ionisation_energy_hse06_eV": [6.4, 8.37], "electron_affinity_hse06_eV": [-0.87, 1.1], "filled_surface_states_above_valence_top_eV": 0.3, "mean_tensile_surface_stress_averaged_over_directions_N_per_m": 0.3, "outer_atoms_move_out_from_slab_middle_A": [{"H": 0.45, "O": -0.04}, {"H": 0.13}]}, "structure": {"cell": {"a": 7.468, "b": 7.588, "c": 7.822, "alpha": 88.66, "beta": 64.75, "gamma": 61.62}, "sites": [["Cs", "2i", 0.0403, 0.3026, 0.2704], ["H", "2i", 0.0901, 0.7945, 0.2584], ["H", "2i", 0.3841, 0.2107, 0.8257], ["H", "2i", 0.4585, 0.7097, 0.6775], ["P", "2i", 0.3482, 0.0323, 0.6356], ["P", "2i", 0.4552, 0.5712, 0.1435], ["O", "2i", 0.1384, 0.2105, 0.6382], ["O", "2i", 0.2398, 0.7944, 0.1977], ["O", "2i", 0.3446, 0.41, 0.876], ["O", "2i", 0.3353, 0.8346, 0.6458], ["O", "2i", 0.3828, 0.4503, 0.2873], ["O", "2i", 0.4002, 0.0672, 0.8009]], "relaxed_in": "r²SCAN", "starting_structure": "a calculated one from the Materials Project", "slab": {"atoms": 72, "thickness_A": 19.5, "surface_cell": {"a": 7.47, "b": 7.82, "gamma": 115.3}}}, "ground_state": {"method": "r²SCAN", "program": "dft", "energy_above_hull_meV_per_atom": 38, "magnetic_order": "none"}, "notes_on_the_results": {"notes": ["Relaxing moves H atoms by up to 2.1 Å, so the values are of a face that has rearranged, and may no longer end as it was cut.", "The slab's lowest empty level lies 0.9 eV below the crystal's conduction band. It isn't counted as a state of the face, since it is bound by under 0.7 eV, if at all, and so probably spreads into the vacuum.", "The gap is wider than any in our tests, so the band edges may be off by more than in those.", "The cut breaks 13.2 Cs–O (3.24 to 3.55 Å) and 1.9 H–O (1.36 Å) bonds per nm², besides 1.9 H–O (1.43 Å) contacts and 1.9 H···O (1.57 Å) hydrogen bonds, for the two new faces together."]}, "run_times": {"this_property": ["The learned potential PET-OMat, first guess at the structure, which DFT may not use (24 atoms): 12 s on 4 vCPUs (Intel Xeon).", "The learned potential PET-OMat, screening and relaxations of candidate slabs, 3 runs (at most 128 atoms): from 3.8 min (1 face) to 20 min (16 faces) on 16 vCPUs (AMD EPYC), summing to 29 min.", "r²SCAN relaxation in a fixed cell, 6 runs (cell with vacuum): from 66 s (72 atoms, 6 k-points, 10 steps) to 1.9 min (48 atoms, 9 k-points, 11 steps) on 16 vCPUs (Intel Xeon), summing to 8.7 min.", "r²SCAN single point, 11 runs (cell with vacuum): from 16 s (48 atoms, 4 k-points) to 74 s (72 atoms, 9 k-points) on 16 vCPUs (Intel Xeon), summing to 6.8 min.", "r²SCAN single point, 3 runs (24 atoms, 36 k-points): 18 to 21 s each on 4 vCPUs (Intel Xeon), summing to 57 s.", "r²SCAN single point with band energies, 3 runs (cell with vacuum): from 86 s (72 atoms, 9 k-points, bands at 20 k-points) to 4.2 min (120 atoms, 6 k-points, bands at 17 k-points) on 16 vCPUs (Intel Xeon), summing to 7.2 min.", "r²SCAN single point with band energies (24 atoms, 3×3×3 k-mesh, bands at 1 k-point): 15 s on 4 vCPUs (Intel Xeon).", "HSE06 single point with band energies (24 atoms, 3×3×3 k-mesh, bands at 2 k-points): 39 s on 16 vCPUs (Intel Xeon).", "HSE06 single point, 3 runs (4 k-points, cell with vacuum): from 49 s (48 atoms) to 2.2 min (72 atoms) on 16 vCPUs (Intel Xeon), summing to 4.4 min.", "Together these used 15 vCPU-hours.", "These runs were for 3 cuts of its faces together."]}}